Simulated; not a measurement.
{"formula": "Co2GeSi", "space_group": "P2_1", "property": "Bader charges", "method": {"name": "r²SCAN, with Bader's analysis of the density", "program": "our DFT code", "known_error": "In our tests on over 100 crystals, our DFT code's and VASP's mean charges of an element differed by 0.01 e in the median, and by about 0.3 e at most, in perchlorates, where our DFT code's match a calculation with all the electrons."}, "notes": ["A Bader charge is not an oxidation state: in a salt it's usually smaller, and in an alloy it also counts how the atoms share the space.", "Our own script averages the atoms' charges, and gives any maximum of the density on a bond between two like atoms of a non-metal or metalloid to those atoms.", "Electrons between the atoms, as in an electride, count as an atom's unless the density has a maximum there.", "The remaining notes are on the crystal's structure and ground state.", "r²SCAN puts the magnetic metals Cr, Fe and Co too low in energy beside many of their compounds, so one that has been made can seem unstable, most of all where that element is among its competing phases."], "structure": {"cell": {"a": 4.477, "b": 4.479, "c": 4.49, "beta": 90.57}, "sites": [["Co", "2a", 0.1372, 0, 0.3854], ["Co", "2a", 0.3542, 0.2816, 0.8968], ["Ge", "2a", 0.3398, 0.4851, 0.4057], ["Si", "2a", 0.1556, 0.8008, 0.9129]], "relaxed_in": "r²SCAN", "starting_structure": "a calculated one from the Materials Project"}, "values": {"mean_charges_e": {"Co": -0.28, "Ge": 0.15, "Si": 0.41}, "mean_basin_volumes_Å3": {"Co": 10.9, "Ge": 12.2, "Si": 11.0}}, "ground_state": {"method": "r²SCAN", "program": "our DFT code", "energy_above_hull_meV_per_atom": 70, "magnetic_order": "none"}, "run_times": {"this_property": ["Our DFT code, r²SCAN single point with Bader charges (8 atoms, 972 k-points): 27 s on 16 vCPUs (AMD EPYC)."]}}